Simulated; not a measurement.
{"formula": "K3Tl2GaBr6", "space_group": "C2/m", "property": "electric field gradients and quadrupole couplings", "method": {"name": "r²SCAN+rVV10", "program": "dft", "known_error": "In our tests on 74 crystals, 83 quadrupole couplings of various elements lay typically 10% from the measured ones, and within 25% four times in five, though small ones can be far off."}, "notes": ["The gradients are for atoms at rest. Vzz is the tensor's principal value of largest size. A coupling is the size of eQVzz/h, for the isotope's tabulated quadrupole moment Q (Stone, IAEA, INDC(NDS)-0833, 2021). A site's number counts its element's sites in the structure's order.", "Spin–orbit coupling is left out, which can move the gradients at and beside Tl. In our tests it moved some heavy elements' by next to nothing, and Bi's in Bi₂Se₃ by over half.", "We haven't compared a gradient at Tl with measurement, so the known error doesn't cover it.", "The remaining notes are on the crystal's structure and ground state.", "Without spin–orbit coupling, the gap in r²SCAN+rVV10 of a halide of Tl or Pb is typically about 10% too narrow.", "With spin–orbit coupling a gap in r²SCAN+rVV10 is usually too narrow, so it needn't be nearer the real one than the gap without."], "caution": "Some of these results are doubtful; see the notes after them.", "structure": {"cell": {"a": 20.128, "b": 4.595, "c": 9.255, "beta": 103.73}, "sites": [["K", "2a", 0, 0, 0], ["K", "4i", 0.3321, 0, 0.6644], ["Tl", "4i", 0.3346, 0, 0.1674], ["Ga", "2c", 0, 0, 0.5], ["Br", "4i", 0.1633, 0, 0.5774], ["Br", "4i", 0.1646, 0, 0.0893], ["Br", "4i", 0.498, 0, 0.7406]], "relaxed_in": "r²SCAN+rVV10", "starting_structure": "a calculated one from the Alexandria database"}, "values": {"sites": {"K1": {"Vzz_1e21_V_per_m2": -0.58, "asymmetry": 0.69, "isotope": "39K", "quadrupole_coupling_size_MHz": 0.84, "highest_NQR_line_MHz": 0.452}, "K2": {"Vzz_1e21_V_per_m2": 0.32, "asymmetry": 0.06, "isotope": "39K", "quadrupole_coupling_size_MHz": 0.468, "highest_NQR_line_MHz": 0.234}, "Tl": {"Vzz_1e21_V_per_m2": 0.59, "asymmetry": 0.65}, "Ga": {"Vzz_1e21_V_per_m2": 0.157, "asymmetry": 0.27, "isotope": "69Ga", "quadrupole_coupling_size_MHz": 0.651, "highest_NQR_line_MHz": 0.329}, "Br1": {"Vzz_1e21_V_per_m2": 1.76, "asymmetry": 0.28, "Vzz_axis": "at 18° to its shortest bond (to Ga)", "isotope": "79Br", "quadrupole_coupling_size_MHz": 13.2, "highest_NQR_line_MHz": 6.67}, "Br2": {"Vzz_1e21_V_per_m2": 0.36, "asymmetry": 0.82, "Vzz_axis": "at 75° to its shortest bond (to K)", "isotope": "79Br", "quadrupole_coupling_size_MHz": 2.71, "highest_NQR_line_MHz": 1.5}, "Br3": {"Vzz_1e21_V_per_m2": -1.5, "asymmetry": 0.27, "Vzz_axis": "along its bonds to K and Tl", "isotope": "79Br", "quadrupole_coupling_size_MHz": 11.2, "highest_NQR_line_MHz": 5.66}}}, "ground_state": {"method": "r²SCAN+rVV10", "program": "dft", "energy_above_hull_meV_per_atom": 63, "magnetic_order": "none"}, "notes_on_the_results": {"notes": ["By Löwdin's projections, Br1's p orbital along the axis of Vzz holds 1.85 electrons, and the two across it 1.86 each on average; Br2's p orbital along the axis of Vzz holds 1.86 electrons, and the two across it 1.86 each on average; Br3's p orbital along the axis of Vzz holds 1.85 electrons, and the two across it 1.85 each on average. These counts move charge from anions to cations, so they compare only between sites with like neighbours, and to about 0.03 electron. In our tests an imbalance of under 0.2 electron followed the gradient poorly.", "Where the asymmetry is near 1, Vzz's sign and axis say little."]}, "run_times": {"this_property": ["r²SCAN+rVV10 single point with electric field gradients (12 atoms, 96 k-points): 13 s on 16 vCPUs (Intel Xeon).", "r²SCAN+rVV10 single point (12 atoms, 96 k-points): 15 s on 16 vCPUs (Intel Xeon).", "Together these used 7.5 vCPU-minutes."]}}